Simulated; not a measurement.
{"formula": "La4HfN5", "space_group": "I4", "property": "surface energy and work function", "of": {"face": "(1 1 0)", "terminations": ["La, with N at 0.09 Å beneath it as cut", "N, with La at 0.28 Å beneath it as cut"]}, "method": {"name": "r²SCAN on a slab", "program": "dft", "known_error": "In our r²SCAN tests, work functions were 0.2 eV too low on average and up to 0.7 (37 faces of 16 crystals), and five elements' mean surface energies within 21% of measurement; compounds' are untested."}, "notes": ["The surface stress is rough: in our test on one face of a metal, it went from 0.8 to 1.9 N/m with the mesh and the thickness.", "The cut breaks 23.2 La–La (3.62 to 3.70 Å), 16.6 La–N (2.55 to 2.87 Å), 10.0 La–Hf (3.53 to 3.84 Å) and 3.3 Hf–N (2.28 Å) bonds per nm², for the two new faces together.", "The slab's two sides differ, so its energy and stress are their means, and any pair of numbers is in the order of the terminations.", "The slab is bare and stoichiometric. A learned potential (PET-OMat) chose its cut and starting positions, from which r²SCAN relaxed it, with its middle held. A reconstruction may have been missed, and no other thickness was tried.", "The values leave out spin–orbit coupling."], "caution": "Some of these results are doubtful; see the notes after them.", "values": {"mean_surface_energy_J_per_m2": 0.91, "work_function_eV": [1.52, 1.56], "mean_tensile_surface_stress_averaged_over_directions_N_per_m": 0.8, "outer_atoms_move_out_from_slab_middle_A": [{"La": 0.14}, {"N": -0.51}]}, "structure": {"cell": {"a": 8.048, "c": 5.293}, "sites": [["La", "8c", 0.1065, 0.2997, 0], ["Hf", "2a", 0, 0, 0.459], ["N", "2a", 0, 0, 0.0735], ["N", "8c", 0.0899, 0.267, 0.5024]], "relaxed_in": "r²SCAN", "starting_structure": "a calculated one from the Alexandria database", "slab": {"atoms": 30, "thickness_A": 17.1, "surface_cell": {"a": 5.29, "b": 6.28, "gamma": 65.1}}}, "ground_state": {"method": "r²SCAN", "program": "dft", "energy_above_hull_meV_per_atom": 25, "magnetic_order": "none"}, "notes_on_the_results": {"notes": ["Those differ slightly, which adds to the error of any difference between the runs, and can by itself fail a check."]}, "run_times": {"this_property": ["The learned potential PET-OMat, first guess at the structure, which DFT may not use (10 atoms): 10 s on 4 vCPUs (Intel Xeon).", "The learned potential PET-OMat, screening and relaxations of candidate slabs, 3 runs (at most 112 atoms): from 60 s (1 face) to 4.4 min (14 faces) on 16 vCPUs, summing to 6.8 min.", "r²SCAN relaxation in a fixed cell, 2 runs (cell with vacuum): 1.9 min (50 atoms, 21 k-points, 7 steps) and 3.0 min (30 atoms, 36 k-points, 8 steps) on 16 vCPUs.", "r²SCAN single point, 5 runs: from 37 s (10 atoms, 1,215 k-points) to 6.3 min (50 atoms, 55 k-points, cell with vacuum) on 16 vCPUs, summing to 13 min.", "r²SCAN relaxation in a fixed cell (30 atoms, 42 k-points, cell with vacuum, 7 steps): 15 min on 16 vCPUs (Intel Xeon).", "r²SCAN single point (30 atoms, 99 k-points, cell with vacuum): 4.4 min on 16 vCPUs (Intel Xeon).", "Together these used 12 vCPU-hours.", "These runs were for 3 cuts of its faces together."]}}